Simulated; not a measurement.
{"formula": "BaSr2(BO3)2", "space_group": "C2/m", "property": "orbital make-up of the electronic states", "method": {"name": "r²SCAN, with Löwdin's projections of the states", "program": "our DFT code", "known_error": "In our tests on 61 crystals, our DFT code and VASP agreed within 0.05 eV on a centre and 1 point on a share nine times in ten, but another choice of orbitals often changes a share by 10 to 60% of itself, and typically moves a centre by 0.1 eV, or by 0.3 for an early metal's d and 0.7 for a metal's p."}, "notes": ["Our DFT code projects the states on free atoms' orbitals, made orthogonal by Löwdin's method, and our own script averages over energy, so counts and shares are approximate.", "A shell's centre is the mean energy of the middle 80% of its filled states, over all its element's atoms, and its marks are the means around their 10% and 90% points. Its count includes its share of the bonds, so a formally empty shell has one too.", "What a shell has below the lowest energy that is counted, as in the 2s bands of N, O and F, is left out, so its count can be short.", "Energies are from the valence-band top, and states are counted down to −12 eV, or −17 for Ba 5p. A shell may have gaps between its marks, so its centre is a mean and needn't be a level. Weight in a distant band can pull a mark far out, and the centre too.", "The shares of the highest filled and the lowest empty state are means over any states that are degenerate with them. Those within 0.3 eV can differ, since a flatter band nearby can outweigh that state.", "The rest of the states lies in shells that aren't named, such as most elements' outer s, or in no orbital, as between the atoms. At the lowest empty state it is so large that the named shells are a poor description. Most metals' empty p shells aren't projected on, so their neighbours' counts and shares take in part of that weight.", "The empty d shells of Ba and Sr are projected on for the shares, and not for the counts.", "The d shells of Ba and Sr are wide enough to take in part of the neighbours' states, so their weight in the filled states can be too high.", "These states are calculated without spin–orbit coupling, which would split Ba 5p.", "The remaining notes are on the crystal's structure and ground state.", "The gap in r²SCAN is typically 20 to 30% too narrow, by our tests."], "structure": {"cell": {"a": 9.292, "b": 5.22, "c": 7.217, "beta": 114.18}, "sites": [["Ba", "2a", 0, 0, 0], ["Sr", "4i", 0.1904, 0, 0.6456], ["B", "4i", 0.4721, 0, 0.2817], ["O", "4i", 0.3121, 0, 0.1719], ["O", "8j", 0.057, 0.2728, 0.3331]], "relaxed_in": "r²SCAN", "starting_structure": "a calculated one from the Open Quantum Materials Database"}, "values": {"filled_shells": {"Ba 5p": {"electrons_per_atom": 5.9, "centre_eV": -10.85, "lower_mark_eV": -11.0, "upper_mark_eV": -9.1}, "B 2p": {"electrons_per_atom": 1.1, "centre_eV": -4.05, "lower_mark_eV": -4.7, "upper_mark_eV": -3.0}, "O 2p": {"electrons_per_atom": 5.1, "centre_eV": -2.4, "lower_mark_eV": -5.0, "upper_mark_eV": -0.6}}, "shares_within_0.3_eV_of_the_valence_band_top_percent": {"O 2p": 95, "Sr 4d": 3, "Ba 5d": 1, "the rest": 2}, "shares_within_0.3_eV_of_the_conduction_band_bottom_percent": {"Ba 5d": 37, "Sr 4d": 17, "O 2p": 8, "B 2p": 1, "the rest": 37}, "shares_of_the_highest_filled_state_percent": {"O 2p": 98, "the rest": 1}, "shares_of_the_lowest_empty_state_percent": {"Ba 5d": 34, "Sr 4d": 15, "O 2p": 6, "B 2p": 1, "the rest": 44}}, "ground_state": {"method": "r²SCAN", "program": "our DFT code", "energy_above_hull_meV_per_atom": 84, "magnetic_order": "none"}, "notes_on_the_results": {"notes": ["The highest energy at which Ba 5p holds most of the states is −10.58 eV, and the next band begins 4.60 eV above that."]}, "run_times": {"this_property": ["Our DFT code, r²SCAN single point with density of states, 2 runs (11 atoms, 144 k-points, 1,521-point k-mesh for the density of states): 21 to 22 s each on 16 vCPUs (AMD EPYC).", "Of these, the runs added for the analysis of the shells (methods run: r²SCAN) used 5.6 vCPU-minutes.", "Of these, the runs added for the analysis of the band edges (methods run: r²SCAN) used 5.9 vCPU-minutes.", "A calculation may also rest on runs that weren't added for it."]}}